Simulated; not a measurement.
{"formula": "La5Ru3Ge2", "space_group": "I2_13", "property": "relaxed structure and formation energy", "method": {"name": "r²SCAN", "program": "dft", "known_error": "On alloys and other crystals with few anions or none in our tests, it missed measured formation enthalpies by 0.05 eV per atom and volumes by 1.5% on average. Its competing phases and elements may have used any of our builds. Put on one zero, their energies agreed within 0.13 meV per atom in nine of ten, but about one magnetic run in fifty ended in another state."}, "notes": ["A learned potential took the relaxation's first steps, and DFT finished it. No distortion of lower symmetry was looked for, except any that an order of spins or orbitals brings, so the crystal may be unstable against one.", "The hull is built from a list of measured and predicted phases of these elements, in the same method. Most of those were relaxed by a learned potential and then loosely by DFT, which in a few left the potential's cell as it was.", "In our tests the cohesive energies of 22 transition metals missed by 0.4 eV per atom on average, and a compound carries its elements' errors in proportion.", "The states at the Fermi level are averaged over about 0.1 eV.", "A label such as La1 counts that element's sites, in the structure's order.", "The formation energy is relative to double hcp La, hcp Ru and diamond Ge.", "Our list of phases has no other structure of this formula, so none was compared."], "values": {"formation_energy_eV_per_atom": -0.583, "energy_above_hull_meV_per_atom": 9, "cohesive_energy_eV_per_atom": 5.21, "band_gap_eV": 0.0, "states_at_fermi_level_per_eV_per_atom": 0.97, "unenhanced_sommerfeld_coefficient_mJ_per_K2_per_mol_of_atoms": 2.28, "density_g_per_cm3": 7.85, "volume_Å3_per_atom": 24.18, "magnetic_order": "none", "dimensions_of_bonding": 3, "is_polar": false, "nearest_neighbours_Å": {"Ru–Ge": 2.61, "La–Ru": 2.77}, "neighbours": {"La1": "3 Ru at 2.98 Å, 1 Ge at 3.22 Å and 9 La (3 at 3.53, 3 at 3.75 and 3 at 3.80 Å)", "La2": "4 Ru (2 at 2.77 and 2 at 3.43 Å, the nearest two 159° apart), 4 Ge (2 at 3.26 and 2 at 3.33 Å) and 8 La (2 at 3.75, 2 at 3.80 and 4 at 3.91 Å)", "Ru": "2 Ge at 2.61 Å and 6 La (2 at 2.77, 2 at 2.98 and 2 at 3.43 Å)", "Ge": "3 Ru at 2.61 Å and 7 La (1 at 3.22, 3 at 3.26 and 3 at 3.33 Å)"}, "lowest_mixture_of_other_formulas": [{"formula": "La3Ru2Ge2", "space_group": "Pbcm", "share_of_atoms": 0.7, "formation_energy_eV_per_atom": -0.709, "structure_is_by_analogy": true}, {"formula": "La2Ru", "space_group": "Pnma", "share_of_atoms": 0.3, "formation_energy_eV_per_atom": -0.319, "structure_is_from": "OQMD"}], "energy_above_that_mixture_meV_per_atom": 9}, "structure": {"cell": {"a": 9.89}, "sites": [["La", "8a", 0.1084, 0.1084, 0.1084], ["La", "12b", 0.4484, 0, 0.25], ["Ru", "12b", 0.8651, 0, 0.25], ["Ge", "8a", 0.2963, 0.2963, 0.2963]], "relaxed_in": "r²SCAN", "before_relaxation": {"source": "a guess, made by putting other elements into another crystal's structure, and relaxing or resizing it with learned potentials", "space_group": "I2_13", "cell": {"a": 9.873}, "sites": [["La", "8a", 0.1081, 0.1081, 0.1081], ["La", "12b", 0.4476, 0, 0.25], ["Ru", "12b", 0.8659, 0, 0.25], ["Ge", "8a", 0.2931, 0.2931, 0.2931]]}}, "notes_on_the_results": {"notes": ["The relaxed crystal is itself among the listed phases, one built by analogy with a form of La₅Ru₃Al₂.", "No lower state came from starting with parallel or opposed spins."]}, "run_times": {"relaxation_and_ground_state": ["The learned potential PET-MAD, first guess at the structure, which DFT may not use (20 atoms): 14 s on 4 vCPUs (AMD EPYC).", "r²SCAN single point, 9 runs (20 atoms): from 20 s (4×4×4 k-mesh, light settings) to 53 s (4×4×4 k-mesh, spin-polarised, light settings) on 4 vCPUs (AMD EPYC), summing to 6.3 min.", "r²SCAN single point, 9 runs (20 atoms): from 18 s (6×6×6 k-mesh) to 50 s (4×4×4 k-mesh, spin-polarised, light settings) on 16 vCPUs (AMD EPYC), summing to 4.4 min.", "r²SCAN relaxation (20 atoms, 5×5×5 k-mesh, 6 steps): 22 s on 16 vCPUs (AMD EPYC).", "r²SCAN single point with band energies (20 atoms, 5×5×5 k-mesh, bands at 35 k-points): 24 s on 16 vCPUs (AMD EPYC).", "Together these used 1.8 vCPU-hours."]}}